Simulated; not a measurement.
{"formula": "Ti3Cu4Ga4", "space_group": "Immm", "property": "electric field gradients and quadrupole couplings", "method": {"name": "r²SCAN", "program": "dft", "known_error": "In our tests on 74 crystals, none a known magnet or with a U, 83 quadrupole couplings lay typically 10% from the measured ones, but small ones can be far off, and in four salts with nearly degenerate d orbitals Fe's Mössbauer splittings were mostly 1.6 to 3 times too large."}, "notes": ["The gradients are for atoms at rest. Vzz is the tensor's principal value of largest size. A coupling is the size of eQVzz/h, for the isotope's tabulated quadrupole moment Q (Stone, IAEA, INDC(NDS)-0833, 2021). A site's number counts its element's sites in the structure's order.", "The gradients are those of the magnetic state, whose order, uneven filling of the orbitals or slight distortion can give a site a gradient or an asymmetry that the structure's symmetry forbids. Where it makes a site's atoms differ, the largest is given. An NQR line leaves out the hyperfine field of that order, which would split it.", "The remaining notes are on the crystal's structure and ground state.", "r²SCAN can give a metal moments that are too large, or that the real one lacks, and can choose the wrong order."], "caution": "Some of these results are doubtful; see the notes after them.", "values": {"sites": {"Ti1": {"Vzz_1e21_V_per_m2": -6.67, "asymmetry": 0.27, "isotope": "49Ti", "quadrupole_coupling_size_MHz": 39.8, "highest_NQR_line_MHz": 8.47}, "Ti2": {"Vzz_1e21_V_per_m2": -5.82, "asymmetry": 0.25, "isotope": "49Ti", "quadrupole_coupling_size_MHz": 34.7, "highest_NQR_line_MHz": 7.39}, "Cu1": {"Vzz_1e21_V_per_m2": -0.48, "asymmetry": 0.83, "Vzz_axis": "at 45° to its shortest bond (to Ga)", "isotope": "63Cu", "quadrupole_coupling_size_MHz": 2.56, "highest_NQR_line_MHz": 1.42}, "Cu2": {"Vzz_1e21_V_per_m2": 1.49, "asymmetry": 0.3, "Vzz_axis": "along a", "isotope": "63Cu", "quadrupole_coupling_size_MHz": 7.93, "highest_NQR_line_MHz": 4.02}, "Ga1": {"Vzz_1e21_V_per_m2": 6.84, "asymmetry": 0.73, "isotope": "69Ga", "quadrupole_coupling_size_MHz": 28.3, "highest_NQR_line_MHz": 15.3}, "Ga2": {"Vzz_1e21_V_per_m2": 8.14, "asymmetry": 0.24, "isotope": "69Ga", "quadrupole_coupling_size_MHz": 33.7, "highest_NQR_line_MHz": 17.0}}}, "structure": {"cell": {"a": 2.902, "b": 4.152, "c": 25.887}, "sites": [["Ti", "2a", 0, 0, 0], ["Ti", "4j", 0.5, 0, 0.36], ["Cu", "4i", 0, 0, 0.265], ["Cu", "4j", 0.5, 0, 0.093], ["Ga", "4i", 0, 0, 0.4517], ["Ga", "4j", 0.5, 0, 0.1847]], "relaxed_in": "r²SCAN", "starting_structure": "a calculated one from the Alexandria database"}, "ground_state": {"method": "r²SCAN", "program": "dft", "energy_above_hull_meV_per_atom": 23, "magnetic_order": "antiferromagnetic"}, "notes_on_the_results": {"notes": ["At Cu1, a coarser mesh of k-points changes the gradient by 6%.", "By Löwdin's projections, Cu1's d orbitals hold 9.73 electrons, and dxy + dx²−y² − (dxz + dyz)/2 − dz² is 0.00, with z along the axis of Vzz; Cu2's d orbitals hold 9.68 electrons, and dxy + dx²−y² − (dxz + dyz)/2 − dz² is −0.07, with z along the axis of Vzz. These counts move charge from anions to cations, so they compare only between sites with like neighbours, and to about 0.03 electron. A positive imbalance makes Vzz more positive, but uneven p orbitals, which aren't counted, often outweigh it.", "At Ti1, Ti2, Ga1 and Ga2, a coarser mesh of k-points may change the gradient by up to a quarter, or by 0.04 × 10²¹ V/m² where it is small.", "Where the asymmetry is near 1, Vzz's sign and axis say little."]}, "run_times": {"this_property": ["r²SCAN single point with electric field gradients, 2 runs (22 atoms, spin-polarised): 95 s (320 k-points) and 3.2 min (784 k-points) on 16 vCPUs (AMD EPYC).", "r²SCAN single point (22 atoms, 324 k-points, spin-polarised): 1.9 min on 16 vCPUs (AMD EPYC).", "Together these used 1.8 vCPU-hours."]}}